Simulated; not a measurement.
{"formula": "As2S3", "space_group": "P-1", "property": "point defect", "of": {"defect": "Sn on As's site", "site": ["As", "2i", 0.0648, 0.1369, 0.3318]}, "method": {"name": "DD-RSH-CAM supercell at one k-point, with the atoms held where r²SCAN+rVV10 left them after a search in PBEsol, and corrected for its size", "program": "VASP 6.6.1, with our DFT code for the band gap and the permittivities, and pydefect 0.10.1 for the correction", "known_error": "Seventeen donors' levels were 0.19 eV from measured ones on average, but the six deeper than 0.1 eV were 0.4 off and the worst 1.7."}, "notes": ["VASP then ran DD-RSH-CAM on four of the defect's structures and on the perfect cell, with the atoms held. Those are the states that were stable in r²SCAN or might become so, and the hybrid hasn't tested any other charge. The valence-band top is the perfect cell's highest level, moved by r²SCAN's step from its k-point to the true top, and the gap of 3.0 eV is DD-RSH-CAM's by our DFT code. DD-RSH-CAM's share of exact exchange falls from 100% at short range to 16% at long range, which is the inverse of the crystal's electronic permittivity, and is half way between at 0.4 Å.", "Only the nearest neighbours are listed, so longer bonds may be left out.", "The remaining notes are on the crystal's structure and ground state.", "A real form can lie above another if it is made at high pressure or temperature. DFT can also misrank two forms, as r²SCAN puts rutile above anatase, and hcp Co above bcc.", "The gap in r²SCAN+rVV10 is typically 20 to 30% too narrow, by our tests."], "caution": "Some of these results are doubtful; see the notes after them.", "values": {"host_band_gap_eV": 3.03, "stable_charges": [1, 0, -1], "transition_levels": [{"charges": "+1/0", "above_valence_band_eV": 0.44, "below_conduction_band_eV": 2.6}, {"charges": "0/-1", "above_valence_band_eV": 1.12, "below_conduction_band_eV": 1.92}]}, "structure": {"cell": {"a": 5.759, "b": 8.807, "c": 10.266, "alpha": 77.9, "beta": 76.19, "gamma": 89.85}, "sites": [["As", "2i", 0.0648, 0.1369, 0.3318], ["As", "2i", 0.1881, 0.8271, 0.1626], ["As", "2i", 0.3766, 0.6764, 0.8339], ["As", "2i", 0.3911, 0.3616, 0.6723], ["S", "2i", 0.0543, 0.2759, 0.6262], ["S", "2i", 0.0985, 0.0804, 0.1213], ["S", "2i", 0.2475, 0.4236, 0.881], ["S", "2i", 0.2427, 0.3802, 0.2523], ["S", "2i", 0.311, 0.7761, 0.6228], ["S", "2i", 0.4986, 0.1182, 0.7556]], "relaxed_in": "r²SCAN+rVV10", "starting_structure": "a measured one from the Crystallography Open Database"}, "ground_state": {"method": "r²SCAN+rVV10", "program": "our DFT code", "energy_above_hull_meV_per_atom": 6, "magnetic_order": "none"}, "notes_on_the_results": {"notes": ["Charges from +1 to −1 were calculated, in a supercell of 60 atoms whose images lie 10.5 Å apart. There, at one mean-value k-point, away from Γ, VASP relaxed ten defect structures with PBEsol, and then, with r²SCAN+rVV10, the best at each charge that the defect held. A relaxation stops, often at its first step in the second functional, once it is predicted to gain under 4 meV more in the first or 8 meV in the second, and that gain is counted. One that runs out of steps may have up to 50 meV left. The size correction (after Kumagai and Oba) uses a static permittivity of 5.6 to 9.5 by axis. Of three sites it is on the one that is lowest at a charge of −1, by 0.06 and 0.14 eV in PBEsol. Its other charges were started only there, and on another site its levels may differ. Of the four sites that As has, only three were calculated.", "As the Fermi level rises through the gap, the defect's charge goes from +1 to 0, then −1. (+1/0) lies 0.44 eV above the valence-band top and 2.60 eV below the conduction-band bottom. (0/−1) lies 1.12 eV above the valence-band top and 1.92 eV below the conduction-band bottom.", "Counting from the valence-band top, the study from r²SCAN+rVV10's energies, in HSE06's gap of 2.6 eV, has (+1/0) unsettled at 0.06 eV; (0/−1) at 0.87 eV. That puts (0/−1) 1.76 eV below HSE06's conduction-band bottom. That study's energy at a charge of 0 isn't plain r²SCAN's, whose self-interaction tends to spread a carrier. The trapped hole's energy is taken from its orbital, as calculated in the same structure without that carrier.", "At a charge of −1, it has 3 S at 2.59 Å, where As had 3 S at 2.28 Å, and lies 0.3 Å off the site. At a charge of 0, with one unpaired electron and 39% of the atoms' spin on one Sn, it has 3 S at 2.49 Å, where As had 3 S at 2.28 Å. At a charge of +1, it has 5 S at 2.58 to 3.10 Å, where As had 3 S at 2.28 Å (of which 1 S is now 3.62 Å away), and lies 1.3 Å off the site, and one S atom has moved 1.4 Å off its site.", "With self-interaction taken out, the study in r²SCAN traps a hole 0.87 eV from the valence-band top, at a charge of 0. Methods can differ by half an eV or more on such a carrier, even on one structure.", "At a charge of −1 at least one starting structure didn't settle, or rearranged the whole cell, and is left out.", "The remaining notes are on the crystal's structure and ground state.", "The crystal lies 6 meV per atom above another structure of this formula, a measured one (COD 9008211) in space group P2_1/c."]}, "run_times": {"this_property": ["Our DFT code, r²SCAN DFPT permittivity and Born charges with their ground state (20 atoms, 36 k-points, further k-points of its own for the field's response): 44 s on 16 vCPUs (AMD EPYC).", "Our DFT code, RPA@r²SCAN dielectric matrix at one q-point with its ground state (20 atoms, 2 k-points, 2,060 empty bands, 150 eV screening cutoff): 2.1 min on 16 vCPUs (AMD EPYC).", "Our DFT code, DD-RSH-CAM single point (20 atoms, 24 k-points): 2.8 min on 32 vCPUs (AMD EPYC).", "Our DFT code, DD-RSH-CAM's screened stand-in single point with band energies (20 atoms, 24 k-points, bands at 4 k-points): 3.7 min on 32 vCPUs (AMD EPYC).", "Our DFT code, r²SCAN single point (20 atoms, 24 k-points): 14 s on 4 vCPUs (AMD EPYC).", "Our DFT code, r²SCAN single point (20 atoms, 84 k-points): 11 s on 16 vCPUs (AMD EPYC).", "Our DFT code, r²SCAN single point with band energies, 4 runs (20 atoms): from 8 s (24 k-points, bands at 30 k-points) to 17 s (24 k-points, bands at 85 k-points) on 16 vCPUs (AMD EPYC), summing to 44 s.", "Our DFT code, HSE06 single point with band energies (20 atoms, 24 k-points, bands at 3 k-points): 2.2 min on 32 vCPUs (AMD EPYC).", "Our DFT code, r²SCAN DFPT Γ-point phonons, permittivity and Born charges with their ground state (20 atoms, 36 k-points, further k-points of its own for the field's response): 1.7 min on 16 vCPUs (AMD EPYC).", "pydefect, finite-size charge corrections, 18 runs: 2 to 3 s each on 4 vCPUs (Intel Xeon), summing to 43 s.", "Its runs, timed or not, include those on the perfect crystal, and the semilocal search for the defect's structures."]}}